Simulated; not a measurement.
{"formula": "Al2O3", "space_group": "R-3c", "property": "orbital make-up of the electronic states", "method": {"name": "r²SCAN, with Löwdin's projections of the states", "program": "our DFT code", "known_error": "In our tests on 61 crystals, our DFT code and VASP agreed within 0.05 eV on a centre and 1 point on a share nine times in ten, but another choice of orbitals often changes a share by 10 to 60% of itself, and typically moves a centre by 0.1 eV, or by 0.3 for an early metal's d and 0.7 for a metal's p."}, "notes": ["Our DFT code projects the states on free atoms' orbitals, made orthogonal by Löwdin's method, and our own script averages over energy, so counts and shares are approximate.", "A shell's centre is the mean energy of the middle 80% of its filled states, over all its element's atoms, and its marks are the means around their 10% and 90% points. Its count includes its share of the bonds, so a formally empty shell has one too.", "What a shell has below the lowest energy that is counted, as in the 2s bands of N, O and F, is left out, so its count can be short.", "Energies are from the valence-band top, and states are counted down to −12 eV. A shell may have gaps between its marks, so its centre is a mean and needn't be a level. Weight in a distant band can pull a mark far out, and the centre too.", "The shares of the highest filled and the lowest empty state are means over any states that are degenerate with them. Those within 0.3 eV can differ, since a flatter band nearby can outweigh that state.", "The remaining notes are on the crystal's structure and ground state.", "The gap in r²SCAN is typically 20 to 30% too narrow, by our tests."], "caution": "Some of these results are doubtful; see the notes after them.", "values": {"filled_shells": {"Al 3p": {"electrons_per_atom": 0.7, "centre_eV": -3.72, "lower_mark_eV": -5.8, "upper_mark_eV": -1.4}, "O 2p": {"electrons_per_atom": 5.2, "centre_eV": -2.5, "lower_mark_eV": -5.6, "upper_mark_eV": -0.5}}, "shares_within_0.3_eV_of_the_valence_band_top_percent": {"O 2p": 97, "Al 3p": 1, "the rest": 2}, "shares_within_0.3_eV_of_the_conduction_band_bottom_percent": {"Al 3p": 5, "O 2p": 2, "the rest": 93}, "shares_of_the_highest_filled_state_percent": {"O 2p": 96, "Al 3p": 1, "the rest": 3}, "shares_of_the_lowest_empty_state_percent": {"Al 3p": 1, "the rest": 99}}, "structure": {"cell": {"a": 4.759, "c": 12.995}, "sites": [["Al", "12c", 0, 0, 0.1481], ["O", "18e", 0.3064, 0, 0.25]], "relaxed_in": "r²SCAN", "starting_structure": "a measured one from the Crystallography Open Database"}, "ground_state": {"method": "r²SCAN", "program": "our DFT code", "energy_above_hull_meV_per_atom": 0, "magnetic_order": "none"}, "notes_on_the_results": {"notes": ["The rest of the states lies in shells that aren't named, such as most elements' outer s, or in no orbital, as between the atoms. At the conduction-band bottom it is so large that the named shells are a poor description."]}, "run_times": {"this_property": ["Our DFT code, r²SCAN single point with density of states (10 atoms, 7×7×7 k-mesh, 14×14×14 k-mesh for the density of states): 6 s on 16 vCPUs (AMD EPYC)."]}}